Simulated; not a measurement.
{"formula": "CsSbSe2", "space_group": "P2_1/c", "property": "relaxed structure and ground state", "method": {"name": "r²SCANh", "program": "dft", "in_general": "The crystal is relaxed with density functional theory in a plane-wave PAW code, using r²SCANh, a hybrid of r²SCAN with a tenth of exact exchange, with spin. DFT starts from a learned potential's guess (PET-MAD or PET-OMat) where that lies near the starting structure, and from the starting structure too where the guess goes far. A few collinear magnetic orders are tried wherever a moment survives, and the relaxation keeps the starting symmetry unless such an order lowers it. All this is at 0 K, for perfectly ordered crystals, without zero-point energy, spin–orbit coupling, a Hubbard U or long-range dispersion forces. Here r²SCAN relaxes each crystal first and searches its magnetic orders. r²SCANh then relaxes it again on a coarser k-mesh, and its energy is corrected to the usual mesh by the change that r²SCAN shows between the two. That leaves an error of about 2 meV per atom in an insulator, and up to 20 in a metal. Where both functionals give a crystal no moments and a gap of over 0.15 eV, and r²SCAN shows that the coarser mesh displaces its structure, that is corrected in the same way."}, "structure": {"cell": {"a": 7.868, "b": 10.312, "c": 7.43, "beta": 101.61}, "sites": [["Cs", "4e", 0.1586, 0.5645, 0.2848], ["Sb", "4e", 0.4041, 0.1637, 0.3546], ["Se", "4e", 0.1846, 0.2477, 0.5441], ["Se", "4e", 0.314, 0.5699, 0.8015]], "relaxed_in": "r²SCANh", "starting_structure": "a measured one from the Crystallography Open Database", "before_relaxation": {"space_group": "P2_1/c", "cell": {"a": 15.47, "b": 10.161, "c": 7.422, "beta": 102.07}, "sites": [["Cs", "4e", 0.1638, 0.061, 0.2057], ["Cs", "4e", 0.3268, 0.5705, 0.2808], ["Sb", "4e", 0.0443, 0.6689, 0.1373], ["Sb", "4e", 0.4498, 0.1643, 0.3532], ["Se", "4e", 0.0854, 0.0627, 0.7108], ["Se", "4e", 0.1523, 0.7426, 0.9416], ["Se", "4e", 0.3315, 0.2482, 0.0303], ["Se", "4e", 0.4061, 0.5771, 0.8084]]}}, "values": {"volume_Å3_per_atom": 36.91, "density_g_per_cm3": 4.64, "formation_energy_eV_per_atom": -0.858, "band_gap_eV": 2.1, "least_direct_gap_eV": 2.27, "magnetic_order": "none"}, "measured": ["Measured at an unlisted temperature: a = 15.470 Å, b = 10.161 Å, c = 7.422 Å and β = 102.07° (Doklady Akademii Nauk SSSR 252, 872, 1980; COD 1540205). The relaxed volume is 3.5% larger. The relaxed crystal is more symmetric than the measured one: its cell's shape differs by strains of up to 1.1%, and its atoms are displaced by up to 0.18 Å. The measured crystal has twice as many atoms in its primitive cell."], "notes_on_the_results": {"notes": ["Relaxed CsSbSe₂: space group P2_1/c, 16 atoms in the primitive cell, 36.91 Å³ per atom, 4.64 g/cm³", "The crystal began in space group P2_1/c with 32 atoms in the primitive cell, and ended within 0.03 Å of this higher symmetry.", "Neighbours: Cs has 8 Se at 3.71 to 4.02 Å and 1 Sb at 3.92 Å [1 more Se at 4.54 Å]. Sb has 4 Se (3 at 2.52 to 2.75 and 1 at 3.18 Å) [SbSe₄, with angles of 88 to 175°]. Se1 has 2 Sb at 2.59 and 2.75 Å (101° apart) and 4 Cs at 3.71 to 3.78 Å. Se2 has 2 Sb at 2.52 and 3.18 Å (92° apart) and 4 Cs at 3.79 to 4.02 Å.", "DFT ends in this structure both from the starting structure and from a learned potential's guess. Those two relaxations were in r²SCAN, from whose result r²SCANh went on.", "Formation energy: −0.858 eV per atom, from bcc Cs (space group Im-3m), rhombohedral Sb (space group R-3m) and trigonal Se (space group P3_121).", "Magnetism: no moments.", "r²SCAN had relaxed the crystal to 36.90 Å³ per atom.", "The first relaxation, in r²SCAN, raised the starting structure's symmetry, so r²SCANh began with the higher symmetry.", "Band gap (r²SCANh): 2.10 eV, indirect, from a point near k = (0.1, 0, 0.32) to the zone-boundary point k = (0.5, 0, 0). The least direct gap is 2.27 eV, at the zone-boundary point k = (0.5, 0, 0). On this structure r²SCAN's gap is 1.63 eV, and its least direct gap is 1.78 eV. Here k is in the reciprocal axes of the conventional cell."]}, "run_times": {"this_calculation": ["The learned potential PET-MAD, first guess at the structure, which DFT may not use (32 atoms): 12 s on 4 vCPUs (AMD EPYC).", "r²SCAN single point, 4 runs: from 16 s (16 atoms, 72 k-points) to 20 s (32 atoms, 36 k-points) on 16 vCPUs, summing to 74 s.", "r²SCAN single point (32 atoms, 4 k-points): 13 s on 4 vCPUs (AMD EPYC).", "r²SCAN relaxation, 4 runs (32 atoms): from 16 s (6 k-points, 6 steps) to 66 s (12 k-points, 11 steps) on 16 vCPUs, summing to 2.1 min.", "r²SCANh relaxation (32 atoms, 4 k-points, 8 steps): 1.9 min on 32 vCPUs (AMD EPYC).", "r²SCAN single point with band energies, 2 runs (16 atoms, 16 k-points): 11 s (bands at 38 k-points) and 19 s (bands at 64 k-points) on 16 vCPUs.", "r²SCANh single point with band energies (16 atoms, 20 k-points, bands at 2 k-points): 51 s on 32 vCPUs (AMD EPYC).", "Together these used 2.5 vCPU-hours."]}}